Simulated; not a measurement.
{"formula": "K3Pu3SbSe8", "space_group": "R-3m", "property": "Bader charges", "method": {"name": "r²SCAN+rVV10, with Bader's analysis of the density", "program": "our DFT code", "known_error": "In our tests on over 100 crystals, our DFT code's and VASP's mean charges of an element differed by 0.01 e in the median, and by about 0.3 e at most, in perchlorates, where our DFT code's match a calculation with all the electrons."}, "notes": ["Sites are numbered by element in the order of the structure's list, and are given only where an element's atoms differ by 0.05 e or more.", "A Bader charge is not an oxidation state: in a salt it's usually smaller, and in an alloy it also counts how the atoms share the space.", "Our own script averages the atoms' charges, and gives any maximum of the density on a bond between two like atoms of a non-metal or metalloid to those atoms.", "Electrons between the atoms, as in an electride, count as an atom's unless the density has a maximum there.", "The values leave out spin–orbit coupling.", "The remaining notes are on the crystal's structure and ground state.", "A partly filled 5f shell has several states in r²SCAN, and a calculation can end in one that is up to 0.1 eV per atom above the lowest, with another gap and another ranking of the magnetic orders.", "r²SCAN+rVV10 can give a metal moments that are too large, or that the real one lacks, and can choose the wrong order."], "caution": "The crystal's structure or ground state is in some doubt; see the notes after the results.", "values": {"mean_charges_e": {"K": 0.81, "Pu": 1.78, "Sb": 1.07, "Se": -1.11}, "charges_of_unlike_sites_e": {"Se1": -1.22, "Se2": -1.07}, "mean_basin_volumes_Å3": {"K": 22.0, "Pu": 21.2, "Sb": 22.1, "Se": 38.4}}, "structure": {"cell": {"a": 8.452, "c": 22.655}, "sites": [["K", "9d", 0.5, 0, 0.5], ["Pu", "9e", 0.5, 0, 0], ["Sb", "3a", 0, 0, 0], ["Se", "6c", 0, 0, 0.2632], ["Se", "18h", 0.1671, 0.8329, 0.5991]], "relaxed_in": "r²SCAN+rVV10", "starting_structure": "a calculated one from the Alexandria database"}, "ground_state": {"method": "r²SCAN+rVV10", "program": "our DFT code", "energy_above_hull_meV_per_atom": 18, "magnetic_order": "ferromagnetic", "kind_of_order_is_decided_in_this_method": false}, "notes_on_the_results": {"notes": ["The remaining notes are on the crystal's structure and ground state.", "The ground state's moments on plutonium are the spins alone, without the orbital moments that spin–orbit coupling brings. The real moments on plutonium, and their order, may be quite different, or they may vanish.", "The magnetic order is undecided, since the lowest states are too close to rank with confidence.", "The ground state's Fermi level lies less than 0.1 eV below a gap of about 0.4 eV, with 1 hole between them for every 15 atoms. r²SCAN puts the filled 5f levels of plutonium too high and the empty ones too low, which can close a gap, and then makes its magnetic order unreliable."]}, "run_times": {"this_property": ["Our DFT code, r²SCAN+rVV10 single point with Bader charges (15 atoms, 256 k-points, spin-polarised): 2.1 min on 16 vCPUs (Intel Xeon)."]}}